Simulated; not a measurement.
{"formula": "CaPd2", "space_group": "Fd-3m", "property": "core-level binding energy in X-ray photoemission", "of": {"line": "Pd 3d5/2"}, "method": {"name": "HSE06 without the valence electrons' spin–orbit coupling, with a core electron lifted to the Fermi level on one atom in a supercell of 48 atoms, and the valence electrons relaxed (ΔSCF)", "program": "dft", "known_error": "In our tests without moments, this calculation in HSE06 put 15 measured lines of elements past Ti too low by 0.4 to 2.8 eV, so only differences between one element's crystals should be set against measurements."}, "notes": ["The energies are the calculation's own, with no measured line to set their scale. In the supercell, the DFT code's search for a lower state of the electrons was off. Satellites, vibrations and surfaces are left out."], "caution": "The crystal's structure or ground state is in some doubt; see the notes after the results.", "values": {"binding_energy_from_the_fermi_level_eV": 333.54, "counted_from": "the Fermi level"}, "structure": {"origin_choice": 2, "cell": {"a": 7.669}, "sites": [["Ca", "8a", 0.125, 0.125, 0.125], ["Pd", "16d", 0.5, 0.5, 0.5]], "relaxed_in": "r²SCAN", "starting_structure": "a calculated one from the Materials Project"}, "ground_state": {"method": "r²SCAN", "program": "dft", "energy_above_hull_meV_per_atom": 0, "magnetic_order": "none"}, "notes_on_the_results": {"notes": ["The same calculation in plain r²SCAN gives 335.99 eV. Part of that difference is the core's own, and alike in all of the element's crystals.", "The energies include −0.06 eV, by which a finer search of the k-points moves their zero in the ground state's own functional.", "The remaining notes are on the crystal's structure and ground state.", "Learned potentials relaxed some other structures of this formula and put them higher, and DFT didn't calculate them, so one may still be lower."]}, "run_times": {"this_property": ["HSE06 single point (6 atoms, 6×6×6 k-mesh): 27 s on 16 vCPUs (Intel Xeon).", "HSE06 ΔSCF core-level binding energy from a ground state and a spin-polarised core-hole run (48 atoms, 3×3×3 k-mesh): 20 min on 32 vCPUs (AMD EPYC).", "r²SCAN single point (6 atoms, 6×6×6 k-mesh): 3 s on 4 vCPUs (Intel Xeon).", "r²SCAN ΔSCF core-level binding energy from a ground state and a spin-polarised core-hole run (48 atoms, 3×3×3 k-mesh): 3.5 min on 16 vCPUs (Intel Xeon).", "Together these used 11 vCPU-hours."]}}